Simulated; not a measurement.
{"formula": "Ni2VS4", "space_group": "Imma", "property": "electric field gradients and quadrupole couplings", "method": {"name": "r²SCAN", "program": "our DFT code", "known_error": "In our tests on 74 crystals, none a known magnet or with a U, 83 quadrupole couplings lay typically 10% from the measured ones, but small ones can be far off, and in four salts with nearly degenerate d orbitals Fe's Mössbauer splittings were mostly 1.6 to 3 times too large."}, "notes": ["The gradients are for atoms at rest. Vzz is the tensor's principal value of largest size. A coupling is the size of eQVzz/h, for the isotope's tabulated quadrupole moment Q (Stone, IAEA, INDC(NDS)-0833, 2021). A site's number counts its element's sites in the structure's order.", "The gradients are those of the magnetic state, whose order, uneven filling of the orbitals or slight distortion can give a site a gradient or an asymmetry that the structure's symmetry forbids. Where it makes a site's atoms differ, the largest is given. An NQR line leaves out the hyperfine field of that order, which would split it.", "The remaining notes are on the crystal's structure and ground state.", "Without a U, r²SCAN can turn an insulating sulfide or selenide with moments into a metal, as r²SCAN did GaV₄S₈ in our tests, though most such metals had no gap in HSE06 either.", "r²SCAN can give a metal moments that are too large, or that the real one lacks, and can choose the wrong order."], "caution": "Some of these results are doubtful; see the notes after them.", "values": {"sites": {"Ni1": {"Vzz_1e21_V_per_m2": 0.92, "asymmetry": 0.7, "isotope": "61Ni", "quadrupole_coupling_size_MHz": 3.61, "highest_NQR_line_MHz": 1.95}, "Ni2": {"Vzz_1e21_V_per_m2": -0.98, "asymmetry": 0.57, "isotope": "61Ni", "quadrupole_coupling_size_MHz": 3.84, "highest_NQR_line_MHz": 2.02}, "V": {"Vzz_1e21_V_per_m2": -3.08, "asymmetry": 0.88, "Vzz_axis": "at 78° to its shortest bond (to S)", "isotope": "51V", "quadrupole_coupling_size_MHz": 3.87, "highest_NQR_line_MHz": 0.76}, "S1": {"Vzz_1e21_V_per_m2": 6.41, "asymmetry": 0.45, "isotope": "33S", "quadrupole_coupling_size_MHz": 10.7, "highest_NQR_line_MHz": 5.55}, "S2": {"Vzz_1e21_V_per_m2": -7.42, "asymmetry": 0.13, "isotope": "33S", "quadrupole_coupling_size_MHz": 12.5, "highest_NQR_line_MHz": 6.25}}}, "structure": {"cell": {"a": 6.628, "b": 6.942, "c": 9.7}, "sites": [["Ni", "4a", 0, 0, 0], ["Ni", "4e", 0, 0.25, 0.6278], ["V", "4c", 0.25, 0.25, 0.25], ["S", "8h", 0, 0.0068, 0.2417], ["S", "8i", 0.2371, 0.25, 0.0043]], "relaxed_in": "r²SCAN", "starting_structure": "a calculated one from the Alexandria database"}, "ground_state": {"method": "r²SCAN", "program": "our DFT code", "energy_above_hull_meV_per_atom": 19, "magnetic_order": "ferrimagnetic"}, "notes_on_the_results": {"notes": ["By Löwdin's projections, V's d orbitals hold 3.71 electrons, and dxy + dx²−y² − (dxz + dyz)/2 − dz² is −0.18, with z along the axis of Vzz. These counts move charge from anions to cations, so they compare only between sites with like neighbours, and to about 0.03 electron. A positive imbalance makes Vzz more positive, but uneven p orbitals, which aren't counted, often outweigh it.", "The gradient at Ni1 and Ni2 is less sure than the known error says. In our repeats of gradients over 0.3 × 10²¹ V/m² that passed our other checks, our DFT code's and VASP's sizes differed by over a quarter at 17 of 48 sites of Ni and 12 of 44 of Ir, against 4% of all others.", "At Ni1, Ni2, S1 and S2, a coarser mesh of k-points may change the gradient by up to a quarter, or by 0.04 × 10²¹ V/m² where it is small.", "Where the asymmetry is near 1, Vzz's sign and axis say little."]}, "run_times": {"this_property": ["Our DFT code, r²SCAN single point with electric field gradients, 2 runs (14 atoms, spin-polarised): 35 s (384 k-points) and 92 s (10×10×10 k-mesh) on 16 vCPUs (AMD EPYC).", "Our DFT code, r²SCAN single point (14 atoms, 384 k-points, spin-polarised): 44 s on 16 vCPUs (AMD EPYC).", "Together these used 46 vCPU-minutes."]}}